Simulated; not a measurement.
{"formula": "CeTe", "space_group": "Pm-3m", "property": "magnetic moments under pressure", "method": {"name": "r²SCAN+rVV10, from cells of slightly less and more volume with the shape and atoms relaxed, at 0 K", "program": "dft", "known_error": "In our tests of r²SCAN on three strongly magnetic metals, the net moment's fall with pressure was within 12% of the measured one in two of them, but three times too small in YFe₂, and in 29 crystals whose d ln m/d ln V was 1 or more, another meta-GGA found no magnetic order in half, and typically differed by a factor of two in the rest."}, "notes": ["The values leave out spin–orbit coupling.", "The remaining notes are on the crystal's structure and ground state.", "r²SCAN leaves the 4f electron of trivalent Ce at the Fermi level, which can make an insulator a metal. A partly filled 4f shell has several states in r²SCAN, and a calculation can end in one that is up to 0.1 eV per atom above the lowest.", "r²SCAN+rVV10 can give a metal moments that are too large, or that the real one lacks, and can choose the wrong order."], "caution": "Some of these results are doubtful; see the notes after them.", "values": {"log_moment_slope_with_log_volume": null, "hydrostatic_bulk_modulus_GPa": null}, "structure": {"cell": {"a": 3.893}, "sites": [["Ce", "1a", 0, 0, 0], ["Te", "1b", 0.5, 0.5, 0.5]], "relaxed_in": "r²SCAN+rVV10", "starting_structure": "a calculated one from the Open Quantum Materials Database"}, "ground_state": {"method": "r²SCAN+rVV10", "program": "dft", "energy_above_hull_meV_per_atom": 94, "magnetic_order": "ferromagnetic", "kind_of_order_is_decided_in_this_method": false}, "notes_on_the_results": {"notes": ["Under pressure the energy jumps in a strained cell, as it does where the electrons end in another state, so no slope is given.", "Its elastic constants didn't settle whether the structure is mechanically stable, and these results are for it with its symmetry kept.", "The remaining notes are on the crystal's structure and ground state.", "The crystal lies 94 meV per atom above another structure of this formula, a measured one (COD 9008617) in space group Fm-3m.", "The magnetic order is undecided, since the states that were compared may fill their orbitals differently."]}, "run_times": {"this_property": ["r²SCAN+rVV10 relaxation in a fixed cell, 4 runs (2 atoms, 3,456 k-points, spin-polarised, 1 step): 18 to 53 s each on 16 vCPUs, summing to 2.4 min."]}}